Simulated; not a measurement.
{"formula": "NbS2", "space_group": "Cmcm", "property": "electric field gradients and quadrupole couplings", "method": {"name": "r²SCAN+rVV10", "program": "dft", "known_error": "In our tests on 74 crystals, none a known magnet or with a U, 83 quadrupole couplings lay typically 10% from the measured ones, but small ones can be far off, and in four salts with nearly degenerate d orbitals Fe's Mössbauer splittings were mostly 1.6 to 3 times too large."}, "notes": ["The gradients are for atoms at rest. Vzz is the tensor's principal value of largest size. A coupling is the size of eQVzz/h, for the isotope's tabulated quadrupole moment Q (Stone, IAEA, INDC(NDS)-0833, 2021).", "The remaining notes are on the crystal's structure and ground state.", "A crystal with this formula and space group has been made, but this one began from another, predicted structure, and needn't have the same arrangement of atoms.", "The crystal's structure is within 0.1 Å of space group P6_3/mmc.", "r²SCAN+rVV10 can choose the wrong magnetic order, or give one to a crystal that really has none."], "caution": "The crystal's structure or ground state is in some doubt; see the notes after the results.", "values": {"sites": {"Nb": {"Vzz_1e21_V_per_m2": -7.88, "asymmetry": 0.1, "Vzz_axis": "along c", "isotope": "93Nb", "quadrupole_coupling_size_MHz": 61.0, "highest_NQR_line_MHz": 10.2}, "S": {"Vzz_1e21_V_per_m2": -3.6, "asymmetry": 0.02, "isotope": "33S", "quadrupole_coupling_size_MHz": 6.04, "highest_NQR_line_MHz": 3.02}}}, "structure": {"cell": {"a": 3.337, "b": 5.793, "c": 12.149}, "sites": [["Nb", "4c", 0, 0.0026, 0.25], ["S", "8f", 0, 0.3341, 0.1217]], "relaxed_in": "r²SCAN+rVV10", "starting_structure": "a calculated one from the Alexandria database"}, "ground_state": {"method": "r²SCAN+rVV10", "program": "dft", "energy_above_hull_meV_per_atom": 0, "magnetic_order": "antiferromagnetic", "kind_of_order_is_decided_in_this_method": false}, "notes_on_the_results": {"notes": ["By Löwdin's projections, Nb's d orbitals hold 4.00 electrons, and dxy + dx²−y² − (dxz + dyz)/2 − dz² is 0.00, with z along the axis of Vzz. These counts move charge from anions to cations, so they compare only between sites with like neighbours, and to about 0.03 electron. A positive imbalance makes Vzz more positive, but uneven p orbitals, which aren't counted, often outweigh it.", "The gradients are those of the magnetic state, whose order, uneven filling of the orbitals or slight distortion can give a site a gradient or an asymmetry that the structure's symmetry forbids. Where it makes a site's atoms differ, the largest is given. Vzz runs from −7.88 to −7.24 at Nb and from −3.60 to −3.24 at S. An NQR line leaves out the hyperfine field of that order, which would split it.", "The remaining notes are on the crystal's structure and ground state.", "The crystal's relaxation began in space group P6_3/mmc with 6 atoms in the primitive cell, and didn't keep that symmetry.", "The magnetic order is undecided, since the lowest states are too close to rank with confidence. DFT often gives a metal weak moments that the real one lacks, so this one's may not be real.", "Calculated moments can open a gap as narrow as this crystal's in one that is really a metal, as r²SCAN's do in TaSe₂, though a real gap may also be wider."]}, "run_times": {"this_property": ["r²SCAN+rVV10 single point with electric field gradients, 2 runs (24 atoms, spin-polarised): 48 s (180 k-points) and 65 s (416 k-points) on 16 vCPUs (AMD EPYC).", "r²SCAN+rVV10 single point (24 atoms, 256 k-points, spin-polarised): 71 s on 16 vCPUs (AMD EPYC).", "Together these used 49 vCPU-minutes."]}}